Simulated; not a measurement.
{"material": "amorphous Al₂Sr₂O₅ on 4H-SiC", "family": "amorphous insulators on GaN and silicon carbide", "design": {"channel": "4H-SiC", "host": "Sr", "guest": "Al", "share": 0.5, "nitrogen": 0}, "what": "one cell of amorphous Al₂Sr₂O₅", "formula": "Al24Sr24O60", "method": "Quenched from the melt with the learned potential PET-MAD, which also gave the vibrations, and relaxed with its cell in r²SCAN (our DFT code). The gap with vibrations is from one snapshot, so its difference from the gap at rest is noisy. A gap is at Γ. It passes over one filled level for every 20 anions, and up to as many empty ones that are spread over fewer than ten atoms. Our DFT code is version 0.2.0, and VASP is version 6.6.1, in our patched build r10. PET-MAD gives forces in two ways, as the gradient of its energy and by a quicker direct prediction, which needn't agree with it. This cell was quenched with the gradient, and the glasses in the method's own check against measurements with the direct forces. The optical permittivity is from r²SCAN in VASP.", "check_against_measurements": {"summary": "Barriers for holes were compared with 18 photoemission values from three groups, mostly of simple oxides on GaN. A change of insulator within one group's values was 0.63 eV off, against 1.03 eV for predicting no change, but among the metal oxides alone it was hardly better than predicting no change. Barriers for electrons failed the same check (1.6 eV off, no better than no change), and oxynitrides, the interface's own dipole and the other properties are unchecked.", "properties": {"barrier for holes": {"bar": "missed, with an error in a change of 0.63 eV, where 0.5 was allowed and predicting no change gives 1.03", "least_change_taken_as_resolved": "0.65 eV"}}, "failed": {"barrier for electrons": "an error in a change of 1.63 eV, against a bar of 0.50 and 1.60 for predicting no change"}}, "known_limit": "Against 12 measured cases on GaN and SiC, ten of this method's conduction edges were within about 0.8 eV, as often high as low. MgO's was about 3 eV too low, and that of an oxide of Al and Ti 1.5 eV too high. So a change in the barrier for electrons between insulators was no better than predicting none.", "caveats": ["By our own rule, a cell is partly crystallised if its cations' strongest Bragg peak is over half a perfect crystal's. Glassy ones have 0.15 to 0.4 of it, and some lie between.", "The hybrid's gaps of these glasses can miss those of real films by about 2 eV either way. Silica's is 9.9 eV against a measured 8.9 (Afanas'ev and Stesmans, 2000), and MgO's barriers on GaN are 2.3 eV for holes and 0.1 for electrons, against a measured 1.2 and 2.8 (Supardan and colleagues, 2019)."], "quench_ps": 13.8, "partly_crystallised": false, "density_g_cm3": 3.617, "optical_permittivity_zz": 2.79, "gap_ev": {"r2scan": 3.614, "hse06": 4.617, "dielectric_dependent_pbe0": 6.338, "dielectric_dependent_pbe0_with_vibrations": 6.111}, "cations": {"Al": {"anions_around": 4.0, "median_bond_angstrom": 1.763}, "Sr": {"anions_around": 6.042, "median_bond_angstrom": 2.559}}, "largest_force_left_ev_angstrom": 0.027, "structure_from_learned_potential": {"lattice_angstrom": [[11.995, 0.0, 0.0], [0.0, 11.995, 0.0], [0.0, 0.0, 11.995]], "sites_fractional": [["O", 0.2271, 0.2347, 0.5136], ["O", 0.2249, 0.8926, 0.7019], ["Al", 0.7725, 0.8566, 0.4748], ["O", 0.4106, 0.8147, 0.857], ["O", 0.9371, 0.1676, 0.472], ["Sr", 0.2843, 0.4243, 0.2459], ["O", 0.3411, 0.046, 0.8075], ["Sr", 0.2337, 0.1628, 0.9489], ["O", 0.2085, 0.3571, 0.0469], ["Al", 0.5194, 0.9761, 0.5309], ["O", 0.6102, 0.8745, 0.1671], ["Sr", 0.9643, 0.2983, 0.7171], ["O", 0.7807, 0.3787, 0.6722], ["Sr", 0.3339, 0.6476, 0.9553], ["O", 0.4287, 0.0074, 0.4197], ["Sr", 0.3821, 0.6074, 0.459], ["O", 0.7345, 0.126, 0.3586], ["Sr", 0.95, 0.9517, 0.8499], ["Sr", 0.8011, 0.5308, 0.5403], ["O", 0.7984, 0.8525, 0.3305], ["O", 0.8085, 0.7422, 0.565], ["O", 0.7973, 0.4507, 0.1577], ["Sr", 0.5352, 0.1756, 0.3786], ["Al", 0.5686, 0.4252, 0.4421], ["Sr", 0.7349, 0.2055, 0.5635], ["Al", 0.8682, 0.7612, 0.6993], ["O", 0.5703, 0.1017, 0.5859], ["Sr", 0.5023, 0.157, 0.7692], ["Sr", 0.2619, 0.8789, 0.4822], ["O", 0.3532, 0.2994, 0.6976], ["Al", 0.8749, 0.7191, 0.0433], ["Al", 0.8251, 0.3774, 0.0335], ["Sr", 0.1949, 0.1082, 0.6778], ["Al", 0.1399, 0.7757, 0.6878], ["Al", 0.1422, 0.3597, 0.4815], ["O", 0.1142, 0.2899, 0.8423], ["O", 0.2659, 0.4414, 0.5074], ["O", 0.9839, 0.755, 0.9539], ["O", 0.7614, 0.6602, 0.9722], ["Al", 0.8374, 0.5754, 0.2324], ["O", 0.7574, 0.2466, 0.0453], ["O", 0.5258, 0.1411, 0.1887], ["Sr", 0.8818, 0.3362, 0.3299], ["Al", 0.8637, 0.0702, 0.3817], ["O", 0.3307, 0.4546, 0.8734], ["O", 0.7066, 0.2145, 0.8116], ["O", 0.5819, 0.0878, 0.9672], ["Al", 0.4683, 0.1346, 0.0561], ["Al", 0.4126, 0.4126, 0.7655], ["O", 0.1819, 0.6925, 0.5745], ["Al", 0.2544, 0.731, 0.259], ["O", 0.9339, 0.6577, 0.1619], ["O", 0.4048, 0.4888, 0.0847], ["Al", 0.3479, 0.3861, 0.0015], ["O", 0.8063, 0.0413, 0.9655], ["O", 0.1035, 0.3356, 0.3438], ["O", 0.0878, 0.0267, 0.9846], ["O", 0.1111, 0.015, 0.5113], ["Sr", 0.1881, 0.5131, 0.7004], ["Al", 0.7051, 0.3581, 0.7924], ["O", 0.3669, 0.7715, 0.3457], ["Sr", 0.667, 0.8726, 0.9609], ["O", 0.0463, 0.416, 0.5746], ["O", 0.9999, 0.8202, 0.6927], ["Sr", 0.7047, 0.058, 0.1722], ["O", 0.6657, 0.5964, 0.7523], ["Al", 0.7223, 0.7973, 0.217], ["Al", 0.3621, 0.9084, 0.7555], ["O", 0.4874, 0.4742, 0.332], ["Sr", 0.6065, 0.7831, 0.6804], ["Sr", 0.1285, 0.1349, 0.3578], ["O", 0.1393, 0.8037, 0.3213], ["O", 0.8978, 0.6291, 0.7749], ["Al", 0.774, 0.5841, 0.8513], ["O", 0.4455, 0.9009, 0.6349], ["Al", 0.7138, 0.1502, 0.9419], ["Al", 0.0268, 0.6482, 0.8656], ["O", 0.4768, 0.3253, 0.5019], ["Al", 0.5673, 0.5197, 0.6783], ["O", 0.699, 0.3627, 0.4268], ["Al", 0.9795, 0.0474, 0.5612], ["O", 0.6334, 0.8838, 0.5077], ["O", 0.8656, 0.9725, 0.4994], ["O", 0.7731, 0.837, 0.7808], ["O", 0.4186, 0.2581, 0.9852], ["Sr", 0.9558, 0.1413, 0.066], ["O", 0.5923, 0.5382, 0.5375], ["O", 0.4218, 0.5375, 0.6869], ["Sr", 0.2442, 0.9018, 0.982], ["O", 0.9463, 0.0662, 0.26], ["O", 0.8915, 0.5337, 0.361], ["O", 0.3536, 0.0433, 0.0694], ["O", 0.9661, 0.3407, 0.0243], ["Sr", 0.4321, 0.9232, 0.2292], ["O", 0.0645, 0.5131, 0.8982], ["O", 0.1558, 0.6902, 0.8075], ["Al", 0.0906, 0.3825, 0.9553], ["O", 0.5616, 0.3924, 0.7648], ["O", 0.7109, 0.653, 0.2345], ["Al", 0.3427, 0.3216, 0.5524], ["O", 0.7705, 0.4387, 0.9016], ["O", 0.9832, 0.0951, 0.6969], ["O", 0.2311, 0.593, 0.3033], ["Sr", 0.9857, 0.8627, 0.22], ["O", 0.8148, 0.8388, 0.1038], ["Sr", 0.586, 0.5085, 0.1672], ["Sr", 0.0713, 0.6261, 0.4117], ["O", 0.2821, 0.7648, 0.1184]]}, "structure_after_r2scan": {"lattice_angstrom": [[11.655, 0.075, -0.083], [0.075, 12.307, 0.224], [-0.083, 0.224, 11.881]], "sites_fractional": [["O", 0.2338, 0.2331, 0.5092], ["O", 0.2333, 0.8781, 0.7067], ["Al", 0.7795, 0.8608, 0.4704], ["O", 0.4395, 0.81, 0.8534], ["O", 0.9426, 0.1644, 0.4771], ["Sr", 0.2684, 0.435, 0.2482], ["O", 0.348, 0.0329, 0.8095], ["Sr", 0.2271, 0.1582, 0.9438], ["O", 0.2027, 0.3477, 0.0614], ["Al", 0.5233, 0.9818, 0.5266], ["O", 0.6167, 0.883, 0.1629], ["Sr", 0.9637, 0.2789, 0.7235], ["O", 0.7842, 0.38, 0.6757], ["Sr", 0.3354, 0.639, 0.9402], ["O", 0.4241, 0.0148, 0.4164], ["Sr", 0.373, 0.6039, 0.4591], ["O", 0.7324, 0.131, 0.3615], ["Sr", 0.9521, 0.9456, 0.8558], ["Sr", 0.8073, 0.5288, 0.5423], ["O", 0.8107, 0.8592, 0.326], ["O", 0.8117, 0.744, 0.5627], ["O", 0.7655, 0.4609, 0.1627], ["Sr", 0.5307, 0.1846, 0.3734], ["Al", 0.5681, 0.4266, 0.4448], ["Sr", 0.7319, 0.2153, 0.5605], ["Al", 0.8692, 0.7619, 0.7002], ["O", 0.5693, 0.1024, 0.5848], ["Sr", 0.5053, 0.1557, 0.7669], ["Sr", 0.267, 0.8723, 0.4727], ["O", 0.3473, 0.2944, 0.7029], ["Al", 0.8798, 0.7129, 0.0451], ["Al", 0.8082, 0.3841, 0.0481], ["Sr", 0.2171, 0.0881, 0.6571], ["Al", 0.1409, 0.7707, 0.685], ["Al", 0.138, 0.3546, 0.4824], ["O", 0.0572, 0.2692, 0.9], ["O", 0.2632, 0.4367, 0.5055], ["O", 0.9928, 0.7468, 0.9554], ["O", 0.7633, 0.6544, 0.9751], ["Al", 0.8272, 0.5749, 0.2343], ["O", 0.7554, 0.249, 0.0443], ["O", 0.5267, 0.137, 0.1882], ["Sr", 0.8835, 0.3396, 0.3173], ["Al", 0.867, 0.0762, 0.384], ["O", 0.3132, 0.4438, 0.8721], ["O", 0.7127, 0.2165, 0.8096], ["O", 0.5815, 0.0912, 0.9642], ["Al", 0.4679, 0.1354, 0.0544], ["Al", 0.4056, 0.4052, 0.7707], ["O", 0.1742, 0.6971, 0.564], ["Al", 0.2669, 0.7346, 0.2463], ["O", 0.9355, 0.6494, 0.1682], ["O", 0.3964, 0.4844, 0.0803], ["Al", 0.3391, 0.3802, 0.0051], ["O", 0.8131, 0.0473, 0.9684], ["O", 0.0994, 0.335, 0.3436], ["O", 0.0883, 0.0095, 0.0074], ["O", 0.119, 0.0091, 0.5027], ["Sr", 0.1812, 0.5155, 0.6859], ["Al", 0.7081, 0.3583, 0.7967], ["O", 0.3787, 0.7674, 0.3416], ["Sr", 0.6576, 0.8761, 0.956], ["O", 0.0468, 0.3972, 0.5863], ["O", 0.0016, 0.8232, 0.695], ["Sr", 0.7122, 0.059, 0.1755], ["O", 0.6598, 0.5941, 0.7544], ["Al", 0.7318, 0.8036, 0.215], ["Al", 0.3742, 0.9013, 0.755], ["O", 0.4764, 0.4731, 0.3357], ["Sr", 0.6067, 0.7775, 0.6712], ["Sr", 0.1339, 0.1391, 0.352], ["O", 0.154, 0.8248, 0.2879], ["O", 0.898, 0.6293, 0.7762], ["Al", 0.7725, 0.5818, 0.8547], ["O", 0.4476, 0.9032, 0.6279], ["Al", 0.7158, 0.1531, 0.943], ["Al", 0.0285, 0.6397, 0.8697], ["O", 0.4851, 0.3238, 0.513], ["Al", 0.5622, 0.517, 0.6809], ["O", 0.702, 0.3676, 0.4263], ["Al", 0.9879, 0.0417, 0.5629], ["O", 0.637, 0.8911, 0.4994], ["O", 0.8713, 0.9728, 0.4998], ["O", 0.7709, 0.8355, 0.7791], ["O", 0.4114, 0.2557, 0.9817], ["Sr", 0.9605, 0.1593, 0.0546], ["O", 0.5888, 0.5361, 0.5388], ["O", 0.4117, 0.5303, 0.6889], ["Sr", 0.2625, 0.9007, 0.9814], ["O", 0.9454, 0.0782, 0.257], ["O", 0.8911, 0.5297, 0.3615], ["O", 0.3529, 0.0449, 0.0689], ["O", 0.9542, 0.3605, 0.0806], ["Sr", 0.4387, 0.9304, 0.2337], ["O", 0.0575, 0.507, 0.914], ["O", 0.1572, 0.6757, 0.8014], ["Al", 0.0703, 0.3827, 0.9875], ["O", 0.5594, 0.3911, 0.7702], ["O", 0.7089, 0.6653, 0.2417], ["Al", 0.3448, 0.3204, 0.5548], ["O", 0.769, 0.4387, 0.906], ["O", 0.0071, 0.0837, 0.6999], ["O", 0.2237, 0.6062, 0.2996], ["Sr", 0.0036, 0.8991, 0.1749], ["O", 0.822, 0.834, 0.0951], ["Sr", 0.5651, 0.5431, 0.1732], ["Sr", 0.0478, 0.6638, 0.3738], ["O", 0.3074, 0.7521, 0.105]]}, "run_times": ["r²SCAN and HSE06 on the channel's crystal in our DFT code (8 atoms): 8 s on 16 vCPUs (Intel Xeon).", "melt and quench of the insulator on the channel with PET-MAD, 10 runs (288 atoms): 897 to 3,015 s each on 16 vCPUs (AMD EPYC, Intel Xeon).", "r²SCAN relaxation of the stack in our DFT code, 10 runs (384 atoms): 194 to 441 s each on 16 vCPUs (AMD EPYC, Intel Xeon).", "melt, quench and vibrations of the glass with PET-MAD, on its energy's gradient, 6 runs (108 atoms): 2,146 to 4,028 s each on 4 vCPUs (AMD EPYC, Intel Xeon).", "r²SCAN relaxation of the glass in our DFT code, 6 runs (108 atoms): 80 to 471 s each on 16 vCPUs (AMD EPYC, Intel Xeon).", "levels of the glass in our DFT code, once with HSE06 and twice with dielectric-dependent PBE0, 6 runs (108 atoms): 180 to 767 s each on 16 vCPUs (AMD EPYC, Intel Xeon)."]}